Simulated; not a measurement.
{"formula": "AgCuScF6", "space_group": "C2/c", "property": "band gap", "method": {"name": "HSE06, without phonons or spin–orbit coupling", "program": "dft", "known_error": "In our tests on 44 magnetic insulators of 3d metals, HSE06 missed the measured gap, mostly an edge of absorption, by 0.7 eV on average, and was usually too wide."}, "notes": ["Excitations within a partly filled d shell can absorb light far below this gap.", "Coordinates of k are in the reciprocal axes of the conventional cell.", "The remaining notes are on the crystal's structure and ground state.", "r²SCAN can choose the wrong magnetic order, or give one to a crystal that really has none."], "caution": "The crystal's structure or ground state is in some doubt; see the notes after the results.", "structure": {"cell": {"a": 5.603, "b": 9.138, "c": 10.1, "beta": 91.35}, "sites": [["Ag", "4a", 0, 0, 0], ["Cu", "4e", 0, 0.3321, 0.25], ["Sc", "4e", 0, 0.6704, 0.25], ["F", "8f", 0.1294, 0.491, 0.3542], ["F", "8f", 0.1575, 0.1879, 0.8695], ["F", "8f", 0.1822, 0.1855, 0.3462]], "relaxed_in": "r²SCAN", "starting_structure": "a calculated one from the Alexandria database"}, "values": {"band_gap_eV": 3.48, "gap_type": "direct", "valence_top_at": "zone-boundary point k = (0, 1, 0)", "conduction_bottom_at": "zone-boundary point k = (0, 1, 0)", "least_direct_gap_eV": 3.48, "sizes_of_the_largest_moments_within_atomic_spheres_μB": {"Cu": 0.83}}, "ground_state": {"method": "r²SCAN", "program": "dft", "energy_above_hull_meV_per_atom": 60, "band_gap_eV": 1.06, "magnetic_order": "antiferromagnetic", "kind_of_order_is_decided_in_this_method": false}, "notes_on_the_results": {"notes": ["The conduction bands are as low at a point near k = (0.29, 1, −0.33), to within 0.01 eV.", "The remaining notes are on the crystal's structure and ground state.", "The crystal's relaxation began in space group P-31c with 18 atoms in the primitive cell, and didn't keep that symmetry.", "The magnetic order is undecided, since the lowest states are too close to rank with confidence.", "The gap depends on the order: in r²SCAN and on the same k-points, another state, with a net moment of 1.0 μB per formula unit, has a gap that is 0.08 eV narrower.", "Against the structure on which the magnetic orders were first compared, the lowest one's relaxation strains the crystal by up to 4.1% and shifts atoms by up to 0.18 Å."]}, "run_times": {"this_property": ["HSE06 single point with band energies (18 atoms, 30 k-points, bands at 6 k-points, spin-polarised): 58 s on 16 vCPUs (AMD EPYC)."]}}